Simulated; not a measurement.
{"formula": "Mg2TiIr3", "space_group": "Cmmm", "property": "orbital make-up of the electronic states", "method": {"name": "r²SCAN, with Löwdin's projections of the states", "program": "our DFT code", "known_error": "In our tests on 61 crystals, our DFT code and VASP agreed within 0.05 eV on a centre and 1 point on a share nine times in ten, but another choice of orbitals often changes a share by 10 to 60% of itself, and typically moves a centre by 0.1 eV, or by 0.3 for an early metal's d and 0.7 for a metal's p."}, "notes": ["Our DFT code projects the states on free atoms' orbitals, made orthogonal by Löwdin's method, and our own script averages over energy, so counts and shares are approximate.", "A shell's centre is the mean energy of the middle 80% of its filled states, over all its element's atoms, and its marks are the means around their 10% and 90% points. Its count includes its share of the bonds, so a formally empty shell has one too.", "Energies are from the Fermi level, and states are counted down to −12 eV, or −17 for Ti 3d. A shell may have gaps between its marks, so its centre is a mean and needn't be a level. Weight in a distant band can pull a mark far out, and the centre too.", "Densities of states are of both spins, and are converged to about 5%, except beside narrow peaks and in dips. Those at the Fermi level are averaged over about 0.1 eV, so beside a steep edge they take in its tail.", "These states are calculated without spin–orbit coupling, which would split Ir 5d."], "caution": "Some of these results are doubtful; see the notes after them.", "values": {"filled_shells": {"Ti 3d": {"electrons_per_atom": 2.8, "centre_eV": -2.79, "lower_mark_eV": -4.7, "upper_mark_eV": -0.7}, "Ir 5d": {"electrons_per_atom": 8.3, "centre_eV": -2.63, "lower_mark_eV": -4.5, "upper_mark_eV": -1.0}}, "states_at_the_fermi_level_per_eV_per_atom": 0.27, "mean_states_per_eV_per_atom_in_ranges_from_the_fermi_level": {"−1.5 to 0 eV": 0.81, "−0.3 to 0 eV": 0.36, "0 to 0.3 eV": 0.22, "0 to 1.5 eV": 0.25}, "shares_at_the_fermi_level_percent": {"Ir 5d": 40, "Ti 3d": 17, "the rest": 43}, "states_at_the_fermi_level_per_eV_per_atom_of_its_element": {"Ti 3d": 0.27, "Ir 5d": 0.21}}, "structure": {"cell": {"a": 4.36, "b": 13.061, "c": 6.177}, "sites": [["Mg", "2a", 0, 0, 0], ["Mg", "2d", 0, 0, 0.5], ["Mg", "4i", 0, 0.3331, 0], ["Ti", "4j", 0, 0.3366, 0.5], ["Ir", "4l", 0, 0.5, 0.2537], ["Ir", "8n", 0, 0.1692, 0.2585]], "relaxed_in": "r²SCAN", "starting_structure": "a calculated one from the Alexandria database"}, "ground_state": {"method": "r²SCAN", "program": "our DFT code", "energy_above_hull_meV_per_atom": 0, "magnetic_order": "none"}, "notes_on_the_results": {"notes": ["Within 1.5 eV of the Fermi level the density of states, per eV and atom and averaged over about 0.1 eV, is highest (1.54) at the lower end of that range. Within 1.5 eV of the Fermi level it is lowest (0.099) at +0.90 eV.", "The rest of the states lies in shells that aren't named, such as most elements' outer s, or in no orbital, as between the atoms. At the Fermi level it is so large that the named shells are a poor description. Most metals' empty p shells aren't projected on, so their neighbours' counts and shares take in part of that weight."]}, "run_times": {"this_property": ["Our DFT code, r²SCAN single point with density of states (12 atoms, 486 k-points, 2,816-point k-mesh for the density of states): 51 s on 16 vCPUs (AMD EPYC)."]}}